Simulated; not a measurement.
{"formula": "Y4Ti3GeO14", "space_group": "R-3m", "property": "point defect", "of": {"defect": "Sb on Ge's site"}, "method": {"name": "r²SCAN supercell at one k-point, searched from several starting structures in PBEsol, relaxed in VASP, given its energies by single points in our DFT code, corrected for its size, and set against HSE06's band edges", "program": "VASP 6.6.1 for the supercells' structures, with our DFT code for their energies, our DFT code for the band edges and the permittivity, and pydefect 0.10.1 for the correction", "known_error": "Twenty donors' levels were 0.15 eV from measured ones on average, but the seven deeper than 0.1 eV were 0.4 off and the worst 1.4; formation energies were 0.5 eV off for Schottky and Frenkel pairs, nearly all in halides, and a like calculation of neutral oxygen vacancies was 0.8 eV off. All those tests but the oxygen vacancies' had VASP's energies for the supercells, and not our DFT code's. The cells weren't relaxed again in our DFT code, which would usually change the energies only slightly."}, "notes": ["Charges from +1 to −1 were calculated, in a supercell of 88 atoms whose images lie 10.1 Å apart. There, at one mean-value k-point, away from Γ, VASP relaxed ten defect structures with PBEsol, and then, with r²SCAN, the best at each charge that the defect held. A relaxation stops, often at its first step in the second functional, once it is predicted to gain under 4 meV more in the first or 8 meV in the second, and that gain is counted. One that runs out of steps may have up to 50 meV left. The size correction (after Kumagai and Oba) uses a static permittivity of 42 to 103 by axis.", "Only the nearest neighbours are listed, so longer bonds may be left out. In such a compound of Ti, HSE06's gap may be too wide as well as too narrow, and the levels' depths err with it. The edges' error also passes into the formation energies of charged states, and of those with a shallow or localised carrier.", "The remaining notes are on the crystal's structure and ground state.", "In a wide-gap oxide of Ti, V, Nb, Ta, Mo or W, the gap in r²SCAN is typically 0 to 15% below the measured edge of absorption, by our tests."], "caution": "Some of these results are doubtful; see the notes after them.", "values": {"host_band_gap_eV": 4.49, "stable_charges": [1, 0, -1], "transition_levels": [{"charges": "+1/0", "above_valence_band_eV": null, "below_conduction_band_eV": null}, {"charges": "0/-1", "above_valence_band_eV": null, "below_conduction_band_eV": null}], "formation_energy_with_fermi_level_at_valence_band_top_eV": {"+1": -3.19, "0": null, "-1": 5.11}, "formation_energy_with_fermi_level_in_mid_gap_eV": -0.94, "growth_for_these_energies": {"favours_the_defect": "most", "chemical_potentials_from_elements_at_0_K_eV": {"Sb": -0.47, "Ge": -1.46}, "in_equilibrium_with": ["the phases into which the crystal would decompose, in its place", "solid Y₂Ge₂O₇ from the Materials Project", "solid YSbO₄ from the Materials Project", "solid Y₃Sb₅O₁₂ from the Materials Project", "solid Y₃SbO₇ from the Materials Project"]}, "unpaired_electrons": {"+1": 0, "0": 1, "-1": 0}}, "structure": {"cell": {"a": 7.116, "c": 17.373}, "sites": [["Y", "3a", 0, 0, 0], ["Y", "9d", 0.5, 0, 0.5], ["Ti", "9e", 0.5, 0, 0], ["Ge", "3b", 0, 0, 0.5], ["O", "6c", 0, 0, 0.1255], ["O", "18h", 0.132, 0.868, 0.4435], ["O", "18h", 0.1362, 0.8638, 0.6949]], "relaxed_in": "r²SCAN", "starting_structure": "a guess, made by putting other elements into another crystal's structure, and relaxing or resizing it with learned potentials"}, "ground_state": {"method": "r²SCAN", "program": "our DFT code", "energy_above_hull_meV_per_atom": 6, "magnetic_order": "none"}, "notes_on_the_results": {"notes": ["Aligned by the mean electrostatic potential, HSE06's valence-band top lies 0.73 eV below r²SCAN's, and its conduction-band bottom 0.54 eV above r²SCAN's, whose gap is 3.22 eV with the supercell's settings. Unless it is said below, a deep level stays put while those edges move, so its depth changes by that edge's shift.", "The formation energies and levels are from single points in our DFT code with r²SCAN, at the same k-point, on the structures that VASP relaxed: the perfect cell's and the defect's at charges of +1 and −1, and also as the trapped electron distorts it. The elements' energies are our DFT code's too, as the chemical potentials are. The structures, the spins, the orbitals that decide which states count and the relaxation that follows a capture are VASP's. So are r²SCAN's own gap and band edges above, and the energy by which the perfect crystal traps a carrier, which therefore compares only roughly with the energies here.", "The charges' crossing (+1/−1) lies 4.15 eV above the valence-band top.", "At a charge of +1, it has 6 O at 1.96 Å, where Ge had 6 O at 1.90 Å. At a charge of −1, it has 6 O at 1.96 Å, where Ge had 6 O at 1.90 Å. At a charge of 0 the defect has the localised electron. 82% of its orbital is on one Ti. The Ti's 6 bonds to O, of 1.92 to 2.00 Å, lengthen by between 0.03 and 0.08 Å.", "These energies put the crystal 6 meV per atom above its competing phases of other formulas, which is within the functional's error, so it is taken as level with them, which narrows the chemical potentials' range or fixes them.", "The following capture's numbers are only for information, and aren't settled, since the energy of one of its two charges isn't. At a charge of 0 the defect can capture a hole from the valence-band top, which frees 3.93 eV. The atoms then move, by 1.4 amu^½ Å in mass-weighted distance, and give 0.85 eV to phonons, so the emission peaks at 3.08 eV. Of that relaxation, 0.29 eV is the correction for the cell's size, mostly for the ions' polarisation beyond it. The motion and its forces are only those within the cell. By the forces that set off that motion, the phonons' mean energy is 75 meV, and so the Huang–Rhys factor is 11. That makes the band 0.59 eV wide at half its height in the cold, and 0.63 eV at 300 K. The two states' parabolas cross 2.8 eV up, which is the classical barrier to capture without light. Any error in HSE06's gap passes into these energies.", "An electron traps itself beside it by 0.59 eV, and in the perfect crystal by 0.56 eV, both by VASP, so the defect hardly binds it, and the energy and levels at a charge of 0 aren't counted.", "These numbers aren't settled, and are only for information. With the Fermi level at the valence-band top, the formation energy came out at 0.74 eV at a charge of 0. A localised carrier's energy is from an orbital of the distorted cell without it, and moves with its band edge from r²SCAN to HSE06. Counted from the valence-band top, the runs put the level (+1/0) at 3.93 eV and the level (0/−1) at 4.36 eV.", "O₂ is taken as no richer than at 1000 K and 1 bar, and all else is at 0 K. With the Fermi level less than 3.19 eV above the valence-band top its energy is below zero, so it would form until it had pushed the Fermi level back."]}, "run_times": {"this_property": ["Our DFT code, r²SCAN single point (22 atoms, 50 k-points): 5 s on 4 vCPUs (AMD EPYC).", "Our DFT code, HSE06 single point with band energies (22 atoms, 3×3×3 k-mesh, bands at 2 k-points): 47 s on 16 vCPUs (AMD EPYC).", "Our DFT code, r²SCAN single point with band energies (22 atoms, 4×4×4 k-mesh, bands at 4 k-points): 7 s on 4 vCPUs (AMD EPYC).", "Our DFT code, r²SCAN DFPT Γ-point phonons, permittivity and Born charges with their ground state (22 atoms, 50 k-points, further k-points of its own for the field's response): 40 s on 16 vCPUs (AMD EPYC).", "pydefect, finite-size charge corrections, 14 runs: 2 to 3 s each on 4 vCPUs, summing to 35 s.", "Our DFT code, r²SCAN single point, 4 runs (88 atoms, 1 k-point): from 17 s to 1.8 min (charged cell) on 4 vCPUs (Intel Xeon), summing to 4.4 min.", "Our DFT code, r²SCAN single point with band energies (22 atoms, 4×4×4 k-mesh, bands at 14 k-points): 33 s on 4 vCPUs (Intel Xeon).", "Its runs, timed or not, include those on the perfect crystal, and any on an element, but not those behind its hull of competing phases."]}}